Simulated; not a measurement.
{"formula": "TlPrMo2O8", "space_group": "P4/nnc", "property": "elastic stiffness", "method": {"name": "r²SCAN, from the stresses under strains of about 1% with the atoms relaxed, at 0 K", "program": "our DFT code", "known_error": "In our tests of r²SCAN on semiconductors and insulators without moments, the bulk modulus was typically 6% from the measured one (167 crystals), and the shear modulus 4%, mostly too high (57)."}, "notes": ["The constants are the independent ones, in Voigt's notation, with x along a and y in the plane of a and b.", "The first three moduli are a polycrystal's, as Hill's means of Reuss's and Voigt's bounds, and they give the sound speeds and the Debye temperature. The hydrostatic bulk modulus is a single crystal's, in the limit of zero pressure. The minimum conductivity is Cahill's estimate of what vibrations alone would carry in the same solid fully disordered, at high temperature, and isn't the crystal's.", "An elastically stable crystal can still have unstable vibrations.", "With 4f held in the core, any softening from those electrons' order or their response to a strain is left out. In our tests on 19 such crystals of trivalent lanthanides, eight of them elements, the bulk modulus was typically 4% from the measured one.", "The values leave out spin–orbit coupling.", "The remaining notes are on the crystal's structure and ground state.", "Pr is calculated as trivalent, with its 4f electrons held in the core, so their moment and levels are left out. Its PAW file is pslibrary's, regenerated with an added f projector that was set by agreement with VASP.", "Pr's filled 4f level can really lie above the anions' bands, and narrow the gap greatly.", "The gap in r²SCAN is usually too narrow, unless a real 4f level lies inside it.", "The ground state's values with spin–orbit coupling are our DFT code's without it, plus the changes that VASP finds in r²SCAN, since our DFT code can't add it with our PAW files that hold 4f electrons in the core."], "structure": {"origin_choice": 2, "cell": {"a": 6.312, "c": 9.633}, "sites": [["Tl", "2a", 0.25, 0.25, 0.25], ["Pr", "2b", 0.25, 0.25, 0.75], ["Mo", "4d", 0.25, 0.75, 0], ["O", "16k", 0.0585, 0.6329, 0.1102]], "relaxed_in": "r²SCAN", "starting_structure": "a calculated one from the Materials Project"}, "values": {"bulk_modulus_GPa": 51.3, "shear_modulus_GPa": 27.6, "young_modulus_GPa": 70.1, "poisson_ratio": 0.27, "elastically_stable": true, "elastic_constants_GPa": {"C11": 76.0, "C12": 25.8, "C13": 42.8, "C33": 99.2, "C44": 36.3, "C66": 23.1}, "density_g_per_cm3": 5.76, "hydrostatic_bulk_modulus_GPa": 49.8, "bulk_modulus_bounds_GPa": [49.8, 52.7], "shear_modulus_bounds_GPa": [26.7, 28.5], "universal_anisotropy_index": 0.39, "bulk_over_shear_modulus": 1.86, "young_moduli_along_x_y_z_GPa": [56.6, 56.6, 63.2], "linear_compressibilities_along_x_y_z_per_TPa": [8.76, 8.76, 2.52], "longitudinal_sound_speed_km_per_s": 3.91, "transverse_sound_speed_km_per_s": 2.19, "mean_sound_speed_km_per_s": 2.44, "debye_temperature_K": 288, "minimum_lattice_thermal_conductivity_W_per_m_K": 0.73}, "ground_state": {"method": "r²SCAN", "program": "our DFT code", "energy_above_hull_meV_per_atom": 0, "magnetic_order_without_4f_moments": "none"}, "run_times": {"this_property": ["Our DFT code, r²SCAN relaxation in a fixed cell for the elastic constants, 5 runs (24 atoms, 75 k-points): from 9 s (1 step) to 43 s (6 steps) on 16 vCPUs, summing to 1.9 min."]}}